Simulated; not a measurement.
{"formula": "Sc4GaTe3", "space_group": "P2/c", "property": "orbital make-up of the electronic states", "method": {"name": "r²SCAN, with Löwdin's projections of the states", "program": "our DFT code", "known_error": "In our tests on 61 crystals, our DFT code and VASP agreed within 0.05 eV on a centre and 1 point on a share nine times in ten, but another choice of orbitals often changes a share by 10 to 60% of itself, and typically moves a centre by 0.1 eV, or by 0.3 for an early metal's d and 0.7 for a metal's p."}, "notes": ["Our DFT code projects the states on free atoms' orbitals, made orthogonal by Löwdin's method, and our own script averages over energy, so counts and shares are approximate.", "A shell's centre is the mean energy of the middle 80% of its filled states, over all its element's atoms, and its marks are the means around their 10% and 90% points. Its count includes its share of the bonds, so a formally empty shell has one too.", "Energies are from the Fermi level, and states are counted down to −17 eV. A shell may have gaps between its marks, so its centre is a mean and needn't be a level. Weight in a distant band can pull a mark far out, and the centre too.", "Densities of states are of both spins, and are converged to about 5%, except beside narrow peaks and in dips. Those at the Fermi level are averaged over about 0.1 eV, so beside a steep edge they take in its tail.", "The rest of the states lies in shells that aren't named, such as most elements' outer s, or in no orbital, as between the atoms. Most metals' empty p shells aren't projected on, so their neighbours' counts and shares take in part of that weight.", "The d shell of Sc is wide enough to take in part of the neighbours' states, so its weight in the filled states and at the Fermi level can be too high.", "These states are calculated without spin–orbit coupling, which would split Te 5p."], "structure": {"cell": {"a": 7.154, "b": 8.25, "c": 7.089, "beta": 109.28}, "sites": [["Sc", "4g", 0.224, 0.1134, 0.0022], ["Sc", "4g", 0.231, 0.3491, 0.4777], ["Ga", "2e", 0, 0.1197, 0.25], ["Te", "2e", 0, 0.6211, 0.25], ["Te", "2f", 0.5, 0.38, 0.25], ["Te", "2f", 0.5, 0.8759, 0.25]], "relaxed_in": "r²SCAN", "starting_structure": "a calculated one from the Alexandria database"}, "values": {"filled_shells": {"Sc 3d": {"electrons_per_atom": 1.8, "centre_eV": -2.45, "lower_mark_eV": -6.7, "upper_mark_eV": -0.5}, "Ga 4s": {"electrons_per_atom": 1.3, "centre_eV": -6.33, "lower_mark_eV": -7.1, "upper_mark_eV": -4.5}, "Ga 4p": {"electrons_per_atom": 2.8, "centre_eV": -1.53, "lower_mark_eV": -4.5, "upper_mark_eV": -0.8}, "Te 5s": {"electrons_per_atom": 1.7, "centre_eV": -12.49, "lower_mark_eV": -13.0, "upper_mark_eV": -11.5}, "Te 5p": {"electrons_per_atom": 4.7, "centre_eV": -4.11, "lower_mark_eV": -5.5, "upper_mark_eV": -2.8}}, "states_at_the_fermi_level_per_eV_per_atom": 0.37, "mean_states_per_eV_per_atom_in_ranges_from_the_fermi_level": {"−1.5 to 0 eV": 0.47, "−0.3 to 0 eV": 0.27, "0 to 0.3 eV": 0.45, "0 to 1.5 eV": 1.11}, "shares_at_the_fermi_level_percent": {"Sc 3d": 86, "Te 5p": 5, "Ga 4p": 4, "the rest": 6}, "states_at_the_fermi_level_per_eV_per_atom_of_its_element": {"Sc 3d": 0.63, "Ga 4s": 0.002, "Ga 4p": 0.1, "Te 5s": 0.002, "Te 5p": 0.045}}, "ground_state": {"method": "r²SCAN", "program": "our DFT code", "energy_above_hull_meV_per_atom": 29, "magnetic_order": "none"}, "notes_on_the_results": {"notes": ["Within 1.5 eV of the Fermi level the density of states, per eV and atom and averaged over about 0.1 eV, is highest (2.14) at the upper end of that range. Within 1.5 eV of the Fermi level it is lowest (0.15) at −0.50 eV."]}, "run_times": {"this_property": ["Our DFT code, r²SCAN single point with density of states (16 atoms, 180 k-points, 800-point k-mesh for the density of states): 67 s on 16 vCPUs (AMD EPYC)."]}}